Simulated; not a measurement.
{"formula": "C10H13ClN2O4S", "space_group": "C2/m", "property": "effective masses", "method": {"name": "r²SCAN+rVV10 without spin–orbit coupling or phonons, as the bare bands' conductivity masses, averaged over each edge's carriers at 300 K", "program": "The DFT code and BoltzTraP2 26.3.1"}, "notes": ["A carrier's mass is the harmonic mean over directions.", "The distance to the next band is the least at one k-point, among the states within 0.1 eV of the edge.", "A density-of-states mass gives the effective density of states at 300 K, and can lie under the conductivity mass where a band isn't parabolic.", "Values are capped at 50 mₑ. A heavier mass is only rough, and the interpolation's noise can make it far too light.", "Coordinates of k are in the reciprocal axes of the conventional cell.", "The remaining notes are on the crystal's structure and ground state.", "In a crystal of molecules, the gap in r²SCAN+rVV10 was typically 35 to 45% narrower than by G₀W₀ in our tests."], "caution": "The crystal's structure or ground state is in some doubt; see the notes after the results.", "structure": {"cell": {"a": 16.165, "b": 6.643, "c": 12.29, "beta": 109.02}, "sites": [["C", "4i", 0.1256, 0, 0.4266], ["C", "4i", 0.1629, 0, 0.3402], ["C", "4i", 0.1808, 0, 0.5402], ["C", "4i", 0.2535, 0, 0.3656], ["C", "4i", 0.2718, 0, 0.5685], ["C", "4i", 0.3076, 0, 0.479], ["C", "4i", 0.2967, 0, 0.7719], ["C", "4i", 0.3387, 0, 0.9792], ["C", "8j", 0.1237, 0.309, 0.9574], ["H", "4i", 0.0553, 0, 0.4068], ["H", "4i", 0.2819, 0, 0.297], ["H", "4i", 0.2676, 0, 0.9546], ["H", "4i", 0.378, 0, 0.4991], ["H", "4i", 0.3938, 0, 0.6971], ["H", "8j", 0.026, 0.3833, 0.6861], ["H", "8j", 0.0525, 0.307, 0.9345], ["H", "8j", 0.1398, 0.2989, 0.878], ["H", "8j", 0.1508, 0.1775, 1.0102], ["O", "4i", 0.3604, 0, 0.8714], ["O", "4i", 0.4976, 0, 0.7056], ["O", "8j", 0.0842, 0.183, 0.6419], ["N", "4i", 0.2146, 0, 0.7667], ["N", "4i", 0.3264, 0, 0.6817], ["S", "4i", 0.1345, 0, 0.65], ["Cl", "4i", 0.0951, 0, 0.198]], "relaxed_in": "r²SCAN+rVV10", "starting_structure": "a measured one from the Crystallography Open Database"}, "values": {"electron_mass_mₑ": 7.2, "electron_masses_by_direction_mₑ": {"along a": 3.8, "along b": 6.8, "normal to the ab plane": "over 50"}, "electron_density_of_states_mass_mₑ": 7.7, "effective_density_of_conduction_states_at_300_K_per_cm3": 5.4e+20, "conduction_bottom_at": "zone-boundary point k = (0, 0, 0.5)", "distance_to_the_next_conduction_band_eV": 0.26, "hole_mass_mₑ": 6.0, "hole_masses_by_direction_mₑ": {"along b": 2.4, "at 11° from a": 18, "at 11° from the normal to the ab plane": 35}, "hole_density_of_states_mass_mₑ": 5.0, "effective_density_of_valence_states_at_300_K_per_cm3": 2.8e+20, "valence_top_at": "Γ", "distance_to_the_next_valence_band_eV": 0.26}, "ground_state": {"method": "r²SCAN+rVV10", "program": "dft", "energy_above_hull_meV_per_atom": 241, "magnetic_order": "none"}, "notes_on_the_results": {"notes": ["The conduction band comes within 0.02 eV of its bottom at Γ too.", "Electrons, whose edge lies at the zone-boundary point k = (0, 0, 0.5): 3.76 mₑ along a, 6.76 along b and 19000 normal to the ab plane, with a harmonic mean of 7.24. Their band comes within 0.02 eV of that edge at Γ, where the gap counts as direct. Their density-of-states mass, with all bands and valleys, is 7.70 mₑ. At the edge's own wavevector, the next band lies 0.65 eV higher. Among the states within 0.1 eV of the edge, that vertical distance falls to about 0.26 eV.", "The remaining notes are on the crystal's structure and ground state.", "The crystal's relaxation moved far from the starting structure.", "Its volume ends 6% smaller than in the measured structure from which it began. The calculation leaves out thermal and zero-point expansion."], "on_the_method": {"known_error": "We have no test on crystals of molecules or on bands as narrow as its electrons' and holes', whose masses depend strongly on the functional, and whose real carriers often hop as small polarons."}}, "run_times": {"this_property": ["r²SCAN+rVV10 single point with band energies, 5 runs (62 atoms, 25 k-points): from 15 s (bands at 9 k-points) to 2.0 min (bands at 320 k-points) on 16 vCPUs (Intel Xeon), summing to 5.4 min.", "BoltzTraP2, band interpolation and Boltzmann transport (62 atoms, 4 bands, 212 irreducible k-points): 3 s on 4 vCPUs (Intel Xeon).", "Together these used 87 vCPU-minutes."]}}